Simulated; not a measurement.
{"formula": "LiAg2PS4", "space_group": "I-42m", "property": "point defect", "of": {"defect": "Ag vacancy"}, "method": {"name": "r²SCAN supercell at one k-point, searched from several starting structures in PBEsol, corrected for its size, and set against HSE06's band edges", "program": "VASP 6.6.1, with our DFT code for the band edges and the permittivity, and pydefect 0.10.1 for the correction"}, "notes": ["Charges from +1 to −1 were calculated, in a supercell of 48 atoms whose images lie 10.4 Å apart. There, at one mean-value k-point, away from Γ, VASP relaxed six defect structures with PBEsol, and then, with r²SCAN, the best at each charge that the defect held. A relaxation stops, often at its first step in the second functional, once it is predicted to gain under 4 meV more in the first or 8 meV in the second, and that gain is counted. One that runs out of steps may have up to 50 meV left. The size correction (after Kumagai and Oba) uses a static permittivity of 8.2 to 8.6 by axis.", "The remaining notes are on the crystal's structure and ground state.", "r²SCAN puts Cu's and Ag's filled d levels too high, so such a compound's gap is typically 0.6 to 1.1 eV too narrow, and can close."], "caution": "Some of these results are doubtful; see the notes after them.", "values": {"stable_charges": null, "transition_levels": null, "formation_energy_with_fermi_level_at_valence_band_top_eV": null, "formation_energy_with_fermi_level_in_mid_gap_eV": null}, "structure": {"cell": {"a": 5.605, "c": 10.832}, "sites": [["Li", "2a", 0, 0, 0], ["Ag", "4d", 0, 0.5, 0.25], ["P", "2b", 0, 0, 0.5], ["S", "8i", 0.2147, 0.2147, 0.393]], "relaxed_in": "r²SCAN", "starting_structure": "a calculated one from the Open Quantum Materials Database"}, "ground_state": {"method": "r²SCAN", "program": "our DFT code", "energy_above_hull_meV_per_atom": 22, "magnetic_order": "none"}, "notes_on_the_results": {"notes": ["The band edges are HSE06's, by our DFT code, 2.8 eV apart. Aligned by the mean electrostatic potential, HSE06's valence-band top lies 0.50 eV below r²SCAN's, and its conduction-band bottom 0.26 eV above r²SCAN's, whose gap is 2.01 eV with the supercell's settings. Unless it is said below, a deep level stays put while those edges move, so its depth changes by that edge's shift.", "The defect's levels aren't settled, since at a charge of +1 the whole cell rearranged. Started from the same rearrangement, the perfect supercell gains nothing that matters in PBEsol, so the rearrangement is the defect's own, and reaches too far for this cell.", "The study goes on without counting those runs of the defect, so none of the numbers below is settled. That leaves no calculated state at a charge of +1, though one there may be stable. It may lie far lower, so any formation energy below may be far too high, and any charge beyond those that were calculated is a guess. As the Fermi level rises through the gap, the defect's charge goes from 0 to −1. (0/−1) is shallow: no deeper state of its hole was found, and a hydrogen-like model with a calculated band mass of 1 free-electron masses binds it by roughly 0.2 eV.", "At a charge of −1, its 4 nearest S (at first 2.53 Å away) move about 0.2 Å inwards.", "Formation energy, not settled: −0.37 eV with the Fermi level in mid-gap (0.81 eV at the valence-band top and −1.75 eV at the conduction-band bottom), under the conditions of growth that favour the defect most, with a chemical potential, counted from the element at 0 K, of −0.38 eV for Ag, in equilibrium with elemental S, solid Li₂AgPS₄ (structure by analogy) and solid Li₄P₂S₆. Under the conditions that favour it least, it costs 0.29 eV more. Where the energy is below zero, the defect would form until it had moved the Fermi level. These energies put the crystal 22 meV per atom above its competing phases of other formulas, which is within the functional's error, so it is taken as level with them, which narrows the chemical potentials' range or fixes them.", "At a charge of +1 at least one starting structure didn't settle, or rearranged the whole cell, and is left out.", "These further numbers aren't settled. A state at a charge of +1 isn't counted, since the whole cell rearranged. If it is counted, then by r²SCAN's own states, at +1 and −1, (+1/−1) lies 0.09 eV above the valence-band top."], "on_the_method": {"known_error": "This sort of defect wasn't checked systematically, but donors' levels deeper than 0.1 eV were 0.4 eV from measured ones on average, and anion vacancies' 0.6 eV; formation energies were 0.5 eV off for Schottky and Frenkel pairs, nearly all in halides, and a like calculation of neutral oxygen vacancies was 0.8 eV off."}}, "run_times": {"this_property": ["Our DFT code, r²SCAN single point (8 atoms, 75 k-points): 4 s on 4 vCPUs (AMD EPYC).", "Our DFT code, HSE06 single point with band energies (8 atoms, 75 k-points, bands at 3 k-points): 31 s on 16 vCPUs (AMD EPYC).", "Our DFT code, r²SCAN single point with band energies (8 atoms, 5×5×5 k-mesh, bands at 4 k-points): 5 s on 4 vCPUs (AMD EPYC).", "Our DFT code, r²SCAN DFPT Γ-point phonons, permittivity and Born charges with their ground state (8 atoms, 5×5×5 k-mesh, further k-points of its own for the field's response): 17 s on 16 vCPUs (AMD EPYC).", "pydefect, finite-size charge corrections, 6 runs: 2 to 3 s each on 4 vCPUs (AMD EPYC), summing to 16 s.", "Its runs, timed or not, include those on the perfect crystal, and any on an element, but not those behind its hull of competing phases."]}}